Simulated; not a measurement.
{"formula": "BaSr2TiO5", "space_group": "Immm", "property": "surface energy and band edges", "of": {"face": "(0 0 1)", "termination": "Sr, with 2 O at 1.05 Å beneath it as cut"}, "method": {"name": "r²SCAN on a slab, with HSE06 for the band edges that are marked so", "program": "dft", "known_error": "In our tests on ten faces, ionisation energies were on average 0.4 eV off in HSE06 and 0.8 in r²SCAN, and up to 1.1 and 1.7 too low (MgO), and seven faces' affinities 0.3 and 0.4 eV off on average, and up to 0.9 and 1.2; the surface energy is untested."}, "notes": ["The band edges are the crystal's own, and leave out the face's states in the gap.", "The cut breaks 17.2 Sr–O (2.50 Å) bonds per nm², for the two new faces together.", "The slab is bare and stoichiometric. A learned potential (PET-OMat) chose its cut and starting positions, from which r²SCAN relaxed it, with its middle held. A reconstruction may have been missed.", "The remaining notes are on the crystal's structure and ground state.", "In a wide-gap oxide of Ti, V, Nb, Ta, Mo or W, the gap in r²SCAN is typically 0 to 15% below the measured edge of absorption, by our tests."], "structure": {"cell": {"a": 3.878, "b": 5.987, "c": 11.74}, "sites": [["Ba", "2a", 0, 0, 0], ["Sr", "4j", 0.5, 0, 0.2863], ["Ti", "2c", 0.5, 0.5, 0], ["O", "2d", 0.5, 0, 0.5], ["O", "8l", 0, 0.2309, 0.376]], "relaxed_in": "r²SCAN", "starting_structure": "a calculated one from the Alexandria database", "slab": {"atoms": 36, "thickness_A": 23.5, "surface_cell": {"a": 3.88, "b": 5.99, "gamma": 90.0}}}, "values": {"surface_energy_J_per_m2": 1.09, "ionisation_energy_eV": 2.13, "electron_affinity_eV": -1.06, "ionisation_energy_hse06_eV": 2.69, "electron_affinity_hse06_eV": -1.63, "filled_surface_states_above_valence_top_eV": 0.26, "tensile_surface_stress_averaged_over_directions_N_per_m": 0.1, "outer_atoms_move_out_from_slab_middle_A": {"Sr": -0.19}}, "ground_state": {"method": "r²SCAN", "program": "dft", "energy_above_hull_meV_per_atom": 29, "magnetic_order": "none"}, "notes_on_the_results": {"notes": ["The slab's lowest empty level lies 1.6 eV below the crystal's conduction band. It isn't counted as a state of the face, since it is bound by under 0.7 eV, if at all, and so probably spreads into the vacuum."]}, "run_times": {"this_property": ["The learned potential PET-OMat, first guess at the structure, which DFT may not use (9 atoms): 12 s on 4 vCPUs (AMD EPYC).", "The learned potential PET-OMat, screening and relaxations of candidate slabs, 4 runs (at most 128 atoms): from 62 s (1 face) to 6.0 min (14 faces) on 16 vCPUs, summing to 9.4 min.", "r²SCAN relaxation in a fixed cell, 6 runs (cell with vacuum): from 19 s (27 atoms, 15 k-points, 7 steps) to 60 s (81 atoms, 6 k-points, 8 steps) on 16 vCPUs (Intel Xeon), summing to 4.2 min.", "r²SCAN single point, 5 runs (cell with vacuum): from 14 s (36 atoms, 24 k-points) to 86 s (72 atoms, 12 k-points) on 16 vCPUs (Intel Xeon), summing to 4.1 min.", "r²SCAN single point, 7 runs: from 26 s (9 atoms, 144 k-points) to 84 s (54 atoms, 6 k-points, cell with vacuum) on 4 vCPUs (Intel Xeon), summing to 5.8 min.", "r²SCAN single point with band energies, 3 runs (cell with vacuum): from 58 s (36 atoms, 24 k-points, bands at 33 k-points) to 2.7 min (72 atoms, 12 k-points, bands at 21 k-points) on 16 vCPUs (Intel Xeon), summing to 5.3 min.", "r²SCAN single point with band energies (9 atoms, 48 k-points, bands at 1 k-point): 7 s on 4 vCPUs (Intel Xeon).", "HSE06 single point with band energies (9 atoms, 48 k-points, bands at 3 k-points): 11 s on 16 vCPUs (Intel Xeon).", "HSE06 single point, 3 runs (cell with vacuum): from 38 s (27 atoms, 12 k-points) to 3.2 min (54 atoms, 6 k-points) on 16 vCPUs (Intel Xeon), summing to 6.0 min.", "Together these used 8.2 vCPU-hours.", "These runs were for 3 cuts of its faces together."]}}